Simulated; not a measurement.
{"formula": "CsH", "space_group": "Fm-3m", "property": "relaxed structure and ground state", "method": {"name": "AM05", "program": "VASP 6.6.1", "in_general": "The crystal is relaxed with density functional theory in VASP, a plane-wave PAW code, using AM05, a GGA functional, with spin. DFT starts from a learned potential's guess (PET-MAD or PET-OMat) where that lies near the starting structure, and from the starting structure too where the guess goes far. A few collinear magnetic orders are tried wherever a moment survives, and the relaxation keeps the starting symmetry unless such an order lowers it. All this is at 0 K, for perfectly ordered crystals, without zero-point energy, spin–orbit coupling, a Hubbard U or long-range dispersion forces. VASP gives the energies, forces and stresses, and our own optimiser moves the atoms and the cell, with the stress corrected for the finite cutoff.", "caveats": ["H₂ and N₂ may have been run in smaller boxes in this functional, which moves their energies by about 4 and 3 meV per atom."]}, "structure": {"cell": {"a": 6.399}, "sites": [["Cs", "4a", 0, 0, 0], ["H", "4b", 0.5, 0.5, 0.5]], "relaxed_in": "AM05", "starting_structure": "a measured one from the Crystallography Open Database", "before_relaxation": {"space_group": "Fm-3m", "cell": {"a": 6.376}, "sites": [["Cs", "4a", 0, 0, 0], ["H", "4b", 0.5, 0.5, 0.5]]}}, "values": {"volume_Å3_per_atom": 32.75, "density_g_per_cm3": 3.39, "formation_energy_eV_per_atom": -0.137, "band_gap_eV": 2.31, "least_direct_gap_eV": 2.31, "magnetic_order": "none"}, "measured": ["Measured at an unlisted temperature: a = 6.376 Å (Wyckoff, Crystal Structures, volume 1, 1963; COD 9008622). The relaxed volume is 1.1% larger."], "notes_on_the_results": {"notes": ["Relaxed CsH: space group Fm-3m, 2 atoms in the primitive cell, 32.75 Å³ per atom, 3.39 g/cm³", "Neighbours: Cs has 6 H at 3.20 Å [CsH₆ octahedron]. H has 6 Cs at 3.20 Å.", "Formation energy: −0.137 eV per atom, from bcc Cs (space group Im-3m) and H₂ molecules.", "Magnetism: no moments survive from a start with parallel spins.", "Band gap (AM05): 2.31 eV, direct, at L."]}, "run_times": {"this_calculation": ["VASP, AM05 single point (2 atoms, 4×4×4 k-mesh, spin-polarised, light settings): 11 s on 16 vCPUs (Intel Xeon).", "The learned potential PET-OMat, finite-difference Hessian to precondition DFT's relaxation, 3 runs (2 atoms): 9 to 11 s each on 4 vCPUs (AMD EPYC), summing to 31 s.", "VASP, AM05 relaxation, 3 runs (2 atoms, 3 steps): from 25 s (4×4×4 k-mesh) to 36 s (7×7×7 k-mesh) on 16 vCPUs, summing to 92 s.", "VASP, AM05 single point with band energies (2 atoms, 5×5×5 k-mesh, bands at 67 k-points): 17 s on 16 vCPUs (Intel Xeon).", "Together these used 34 vCPU-minutes."]}}